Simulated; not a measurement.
{"formula": "FeSi", "space_group": "P2_13", "property": "magnetic ground state among collinear orders", "method": {"name": "r²SCAN", "program": "dft", "known_error": "On metals of V to Ni other than oxides and halides in our tests, it told rightly whether a magnet has a net moment or is an antiferromagnet in 82 of 96, made strong magnets' net moments 14% too large on average, and gave moments to 13 of 22 that have no magnetic order."}, "notes": ["The moments are spins alone, and a site's is that within a sphere whose radius is about 0.4 of its atom's shortest bond.", "r²SCAN can give a metal moments that are too large, or that the real one lacks, and can choose the wrong order."], "caution": "Some of these results are doubtful; see the notes after them.", "values": {"magnetic_order": "antiferromagnetic", "kind_of_order_is_decided_in_this_method": false, "net_moment_μB_per_formula_unit": 0.0, "site_moments_μB": {"Fe": [1.5, -1.5, 1.16, -1.16], "Si": [0.06, -0.06, 0.0]}, "list_of_orders": [{"order": "parallel spins", "energy_meV_per_magnetic_atom": 0}, {"order": "spins opposed in 2/3 of the Fe–Fe pairs at 2.72 Å, 2/3 at 4.01 Å and 2/3 at 4.28 Å (0.4 μB on Fe)", "energy_meV_per_magnetic_atom": 17.4}, {"order": "spins opposed in 2/3 of the Fe–Fe pairs at 2.72 Å, 2/3 at 4.01 Å and 1/3 at 4.28 Å (0.2 to 0.4 μB on Fe)", "energy_meV_per_magnetic_atom": 17.7}, {"order": "spins opposed in 2/3 of the Fe–Fe pairs at 2.72 Å, 1/3 at 4.01 Å and 2/3 at 4.28 Å (0.3 μB on Fe)", "energy_meV_per_magnetic_atom": 18.3}, {"order": "the ground state's order (spins opposed in 1/3 of the Fe–Fe pairs at 2.72 Å, 2/3 at 4.01 Å and 1/3 at 4.28 Å)", "energy_meV_per_magnetic_atom": 19.1}, {"order": "spins opposed in all of the Fe–Fe pairs at 2.72 Å, none at 4.01 Å and none at 4.28 Å (0.2 μB on only half of the Fe)", "energy_meV_per_magnetic_atom": 20}]}, "measured": ["Measurements find no magnetic order, down to 1.8 K, by magnetic susceptibility and specific heat, on single crystals (Fang et al., arXiv:1804.02036, 2018).", "Measured on Fe50Si50 (phase not stated): saturation moment per atom 0.1 μB (5 K, disordered alloy, per Fe atom, magnetisation measurements)."], "structure": {"cell": {"a": 4.445}, "sites": [["Fe", "4a", 0.1109, 0.1109, 0.1109], ["Si", "4a", 0.4052, 0.4052, 0.4052]], "relaxed_in": "r²SCAN", "starting_structure": "a calculated one from the Materials Project"}, "ground_state": {"method": "r²SCAN", "program": "dft", "energy_above_hull_meV_per_atom": 0}, "notes_on_the_results": {"notes": ["By their coarse meshes of k-points, the list's energies can be several meV off.", "The magnetic order is undecided, since the lowest states are too close to rank with confidence. One of them has a net moment of 1.0 μB per formula unit, and the values are for another. Spins are opposed in 1/3 of the Fe–Fe pairs at 2.73 Å.", "This is the lowest state found from 14 collinear starts. The list's distances and energies, per Fe, are from rougher runs with fewer k-points, on the structure relaxed from parallel spins. With the two compared states relaxed and with the full k-points, this state lies 1.9 meV per Fe below parallel spins. The list leaves out further states, from +20 up.", "In its magnetic order, a distortion strains the crystal by up to 1.5% and shifts atoms by up to 0.05 Å, which is averaged out in the structure that is given."]}}